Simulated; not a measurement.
{"formula": "HgGaSbTe", "space_group": "R3m", "property": "Seebeck coefficient against doping and temperature", "of": {"carriers": "holes"}, "method": {"name": "Boltzmann equation at a constant relaxation time, on HSE06's bands with spin–orbit coupling, as our own script fitted them to its levels and r²SCAN's", "program": "The DFT code and BoltzTraP2 26.3.1", "known_error": "In our tests on five undoped semimetals at 300 K, it had the wrong sign in two, and missed the measured coefficients by 8 to 79 μV/K, while it gave another, Fe₂VAl, a false gap of about 1 eV. In later tests with the DFT code on ScAs and WSi₂, whose bands overlap by over 1 eV, it had the right signs, and missed their small coefficients by up to 7 μV/K. In our tests on 16 doped crystals with gaps under 1 eV in r²SCAN, it missed 66 measured coefficients by 20 μV/K in the median, and nine in ten by under 70."}, "notes": ["BoltzTraP2 interpolated the bands from 180 k-points that symmetry leaves distinct, and misses further points near the edges by about 11 meV.", "The undoped values hang on the gap, and the coefficient above all on the assumption that electrons and holes have the same relaxation time.", "Each mass is that of one parabolic band with as many holes and the same conductivity or Seebeck coefficient. Those are of the holes alone, and count the undoped crystal's own among them.", "The values without an axis are for grains of all orientations side by side.", "While one sign of carrier conducts, the coefficient depends on how the relaxation time changes with energy, and not on its length. The second set of values has scattering in proportion to the density of states, which in doped crystals missed measurements by more, nearly always falling short, and sometimes had the wrong sign.", "Doping only moves the Fermi level in the static crystal's bands, which is crude at 10²¹ per cm³. Phonon drag and polarons are left out, and whether the crystal can be so doped or so heated isn't calculated."], "caution": "Some of these results are doubtful; see the notes after them.", "values": {"net_doping_per_cm3": [1e+18, 1e+19, 1e+20, 1e+21], "seebeck_coefficient_microvolt_per_K": {"300 K": [125, 127, 62, null], "600 K": [-25, 173, 119, null], "900 K": [-53, 93, 162, null]}, "seebeck_coefficient_with_scattering_by_density_of_states_microvolt_per_K": {"300 K": [-119, -17, 17, null], "600 K": [-90, -122, 9, null], "900 K": [-66, -101, -51, null]}, "seebeck_coefficient_by_axis_microvolt_per_K": {"a": {"300 K": [121, 124, 61, null], "600 K": [-26, 170, 117, null], "900 K": [-57, 89, 160, null]}, "c": {"300 K": [143, 139, 64, null], "600 K": [-24, 183, 124, null], "900 K": [-39, 108, 168, null]}}, "conductivity_over_relaxation_time_1e18_per_ohm_m_s": {"300 K": [0.28, 1.3, 7.2, null], "600 K": [0.77, 1.2, 7.0, null], "900 K": [1.6, 1.6, 6.7, null]}, "conductivity_over_relaxation_time_by_axis_1e18_per_ohm_m_s": {"a": {"300 K": [0.34, 1.6, 8.7, null], "600 K": [0.94, 1.4, 8.4, null], "900 K": [2.0, 1.9, 8.0, null]}, "c": {"300 K": [0.14, 0.77, 4.2, null], "600 K": [0.44, 0.69, 4.3, null], "900 K": [0.94, 0.92, 4.2, null]}}, "undoped_seebeck_coefficient_microvolt_per_K": {"300 K": -61, "600 K": -65, "900 K": -68}, "undoped_seebeck_coefficient_with_scattering_by_density_of_states_microvolt_per_K": {"300 K": -102, "600 K": -77, "900 K": -60}, "undoped_seebeck_coefficient_by_axis_microvolt_per_K": {"a": {"300 K": -60, "600 K": -64, "900 K": -72}, "c": {"300 K": -63, "600 K": -67, "900 K": -54}}, "undoped_conductivity_over_relaxation_time_1e18_per_ohm_m_s": {"300 K": 0.26, "600 K": 0.86, "900 K": 1.7}, "undoped_conductivity_over_relaxation_time_by_axis_1e18_per_ohm_m_s": {"a": {"300 K": 0.33, "600 K": 1.0, "900 K": 2.0}, "c": {"300 K": 0.13, "600 K": 0.49, "900 K": 0.98}}, "undoped_carriers_of_each_sign_per_cm3": {"300 K": 2.7e+17, "600 K": 1.3e+18, "900 K": 3.6e+18}, "fermi_level_below_the_valence_band_top_eV": {"300 K": [0.0, 0.08, 0.22, null], "600 K": [-0.07, 0.02, 0.2, null], "900 K": [-0.12, -0.04, 0.17, null]}, "conductivity_mass_in_electron_masses": {"300 K": [0.15, 0.22, 0.39, null], "600 K": [0.26, 0.29, 0.4, null], "900 K": [0.34, 0.35, 0.42, null]}, "seebeck_mass_in_electron_masses": {"300 K": [0.17, 0.23, 0.45, null], "600 K": [0.28, 0.32, 0.48, null], "900 K": [0.39, 0.41, 0.51, null]}, "highest_power_factor_over_relaxation_time_1e10_W_per_m_K2_s": {"300 K": 3.2, "600 K": 11, "900 K": 21}, "doping_at_that_power_factor_per_cm3": {"300 K": 2e+20, "600 K": 3e+20, "900 K": 3e+20}, "seebeck_coefficient_at_that_power_factor_microvolt_per_K": {"300 K": 47, "600 K": 84, "900 K": 108}, "with_a_coefficient_of_at_least_100_microvolt_per_K": {"highest_power_factor_over_relaxation_time_1e10_W_per_m_K2_s": {"300 K": 2.4, "600 K": 11}, "doping_at_that_power_factor_per_cm3": {"300 K": 2e+19, "600 K": 2e+20}, "seebeck_coefficient_at_that_power_factor_microvolt_per_K": {"300 K": 100, "600 K": 101}}, "gap_of_these_bands_eV": 0.01}, "structure": {"cell": {"a": 4.422, "c": 22.21}, "sites": [["Hg", "3a", 0, 0, 0], ["Ga", "3a", 0, 0, 0.4921], ["Sb", "3a", 0, 0, 0.1227], ["Te", "3a", 0, 0, 0.611]], "relaxed_in": "r²SCAN+rVV10", "starting_structure": "a calculated one, made by putting other elements into a structure from the Materials Project or the Crystallography Open Database and relaxing it with the learned potential PET-OMat"}, "ground_state": {"method": "r²SCAN+rVV10", "program": "dft", "energy_above_hull_meV_per_atom": 29, "magnetic_order": "none"}, "notes_on_the_results": {"notes": ["The bands are r²SCAN's, corrected by a fit to HSE06's own levels at 73 k-points. Near the edges the fit misses a point that is left out of it by about 12 meV, on average.", "The bands have next to no gap or overlap, against next to no gap or overlap in r²SCAN with spin–orbit coupling. A narrow gap or an overlap can change much with the method, and these results with it.", "Within 0.3 eV of their top, the valence bands have maxima at a point near k = (0, 0, 0.19) (2 valleys). Here k is in the reciprocal axes of the conventional cell. Valleys with a barrier of under 15 meV between them count as one.", "If the real crystal has a gap, even HSE06 may leave it too narrow or closed, since the structure was relaxed without one, which can move the bonds that set it.", "The undoped crystal's own electrons and holes change the coefficient by 10 μV/K or more up to 10¹⁸ per cm³ at 300 K, up to 10¹⁹ at 600 K and up to 10¹⁹ at 900 K, and the second set's often at heavier doping and lower temperature too. Those values, of which some even have their sign reversed, hang on the gap, and on giving electrons and holes the same relaxation time.", "A null Seebeck coefficient at one doping is where the Fermi level would lie over 0.5 eV beyond the gap, which wasn't calculated.", "The highest power factor is sought among the dopings of 10¹⁷ to 10²¹ per cm³ that give the coefficient the carriers' own sign, and leave the Fermi level within 0.5 eV of the gap. At 300 and 600 K its coefficient is under 100 μV/K in size, so the carriers' own conduction of heat would leave a poor thermoelectric.", "The remaining notes are on the crystal's structure and ground state.", "The ground state's bands, in r²SCAN+rVV10, touch or overlap only slightly, and that functional can close a real gap."]}, "run_times": {"this_property": ["r²SCAN single point, 2 runs (4 atoms): 6 s (75 k-points) and 34 s (1,728 k-points) on 4 vCPUs (AMD EPYC).", "r²SCAN single point with band energies, 2 runs (4 atoms, 392 k-points): 13 s (bands at 3 k-points) and 28 s (bands at 180 k-points) on 4 vCPUs (AMD EPYC).", "r²SCAN single point with band energies (4 atoms, 392 k-points, bands at 663 k-points): 19 s on 16 vCPUs (AMD EPYC).", "r²SCAN+SOC single point with band energies, 5 runs (4 atoms, 500 k-points): from 13 s (bands at 8 k-points) to 19 s (bands at 85 k-points) on 16 vCPUs (AMD EPYC), summing to 80 s.", "Gaussian-process model of a hybrid's correction to the bands, 4 runs: 1 to 2 s each on 4 vCPUs, summing to 5 s.", "HSE06+SOC single point with band energies, 3 runs (4 atoms, 49 k-points, light settings): from 4.5 min (bands at 20 k-points) to 6.6 min (bands at 25 k-points) on 16 vCPUs (AMD EPYC), summing to 17 min.", "BoltzTraP2, band interpolation and Boltzmann transport (4 atoms, 10 bands, 180 irreducible k-points): 15 s on 4 vCPUs (AMD EPYC).", "BoltzTraP2, band interpolation and search for valleys (4 atoms, 10 bands, 180 irreducible k-points): 16 s on 4 vCPUs (AMD EPYC).", "Together these used 5.0 vCPU-hours."]}}